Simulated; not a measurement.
{"material": "ZrVSi on ZnO(10-10)", "family": "contacts to zinc oxide and gallium oxide", "design": {"semiconductor": "ZnO", "face": "(10-10)", "contact": "ZrVSi"}, "name": "ZrVSi on ZnO(10-10)", "semiconductor": "ZnO", "semiconductor_face": "(10-10)", "contact": "ZrVSi", "contact_structure": "relaxed from COD 9008332", "contact_space_group": "P4/nmm", "spin": "none, so any magnetic order is left out", "terminating_element": null, "segregated_element": null, "method": "Periodic cells of alternating semiconductor and contact, each with two interfaces and its own orientation of the contact, which takes the strain. The learned potential PET-MAD chose each cell's endings and arrangement. Our DFT code then relaxed all but the semiconductor's middle in r²SCAN (PAW, 480 eV). A barrier joins r²SCAN's Fermi level to the bulk's HSE06 band edges through the electrostatic potential in that middle, with spin–orbit coupling in the valence edge. It and the interface energy are means of the cell's two interfaces. The interface energy is against the bulk semiconductor and the strained contact, whose strain energy is the learned potential's, at the chemical potentials given, which are in the middle of any range that is left free, and against the pure element for any added atoms. That with no reservoir has each cell at the potentials that favour it least, of those that the two crystals allow. A relaxation has settled once its forces are under 0.12 eV/Å and the next step promises under 0.03 eV, or once they are under 0.35 eV/Å and two steps have gained under 0.03 eV.", "check_against_measurements": {"summary": "This method failed its comparison with measurements on such contacts. Against published electron barriers of 28 contacts on ZnO and β-Ga₂O₃, it was 0.57 eV off (root mean square), and 0.28 eV too low on average. The difference between two contacts was 0.75 eV off, which is worse than the 0.25 eV of predicting none, as it makes barriers vary with the metal far more than measured ones do. Compounds and interface energies are unchecked. That comparison came before the search was made to favour stoichiometric faces, and a rerun of most of its cases was still worse than predicting none. The calculated gaps of ZnO and β-Ga₂O₃ are only 2.50 and 4.19 eV, against a measured 3.35 (as quoted in Allen's thesis, University of Canterbury, 2008) and 4.88 (as quoted by Mock et al., Physical Review B 96, 245205, 2017), so hole barriers are probably too low. So these values are this method's, and aren't known to be a real contact's.", "properties": {}}, "notes": ["every interface is clean and at 0 K; the search lets the outer 3 to 4 Å of each crystal mix, which for a reactive metal can take up most or all of the contact, as that may be only 11 Å thick", "the search is short and can miss the lowest arrangement, and the barriers have no image lowering or band bending", "the k-mesh is shifted to leave out the zone's centre, so states at a band's very edge aren't sampled; a negative barrier means that the Fermi level lies in the band, and its size is rough", "VASP supplied the band edges' small steps from the k-mesh to the true extrema, and the spin–orbit shift", "in choosing the cells, any more or less O than a stoichiometric face has was priced at whichever end of the semiconductor's range of chemical potentials favours it least"], "caution": "Some of these results are doubtful; see the notes after them.", "electron_barrier_eV": 0.03, "hole_barrier_eV": 2.47, "hse06_band_gap_eV": 2.5, "interface_energy_J_per_m2": -2.42, "interface_energy_with_no_reservoir_J_per_m2": 1.18, "values_are": "means over the cells", "cells_without_a_result": 0, "barrier_standard_error_eV": 0.27, "barrier_standard_error_is": "from the 0.27 eV by which such a contact's cells usually scatter", "chemical_potentials_against_the_elements_eV": {"Zn": -1.64, "O": -1.64, "Zr": -0.81, "V": -0.81, "Si": -0.81}, "cells": [{"contact_face": "(001)", "contact_strains_percent": [0.4, -6.6], "area_angstrom2": 50.8, "formula": "O49Si16V16Zn43Zr24", "electron_barrier_eV": 0.03, "hole_barrier_eV": 2.47, "interface_energy_J_per_m2": -2.42, "k_mesh": [6, 4, 1], "largest_force_eV_per_angstrom": 0.048, "relaxation_settled": true, "thickest_mixed_layer_angstrom": 1.7, "contact_atoms": 56, "contact_atoms_over_3.6_angstrom_from_the_semiconductors": 34, "structure_from_the_learned_potential": {"lattice_angstrom": [[0.0, 5.226, 0.0], [-9.716, 0.0, 0.0], [-1.359, 0.176, 39.72]], "species": ["Si", "Si", "Si", "Si", "Zr", "Zr", "Zr", "Zr", "O", "O", "O", "O", "Zr", "Zr", "O", "Zr", "Zr", "O", "O", "Zn", "Zn", "Zn", "Zn", "Zn", "Zn", "O", "O", "O", "O", "O", "O", "Zn", "Zn", "Zn", "Zn", "O", "Zn", "O", "Zn", "O", "Zn", "O", "Zn", "O", "Zn", "O", "Zn", "O", "Zn", "O", "Zn", "O", "Zn", "O", "Zn", "O", "Zn", "O", "Zn", "O", "Zn", "O", "Zn", "O", "Zn", "O", "Zn", "O", "Zn", "O", "Zn", "O", "Zn", "O", "Zn", "O", "Zn", "O", "Zn", "O", "Zn", "O", "Zn", "Zn", "Zn", "O", "O", "O", "O", "Zn", "O", "Zn", "O", "Zn", "Zn", "Zn", "Zn", "O", "O", "O", "Zr", "Zr", "O", "Zr", "Zr", "O", "Zn", "O", "Zr", "Zr", "Zr", "Zr", "Si", "Si", "Si", "Si", "V", "V", "V", "V", "V", "V", "V", "V", "Si", "Si", "Si", "Si", "Zr", "Zr", "Zr", "Zr", "Zr", "Zr", "Zr", "Zr", "Si", "Si", "Si", "Si", "V", "V", "V", "V", "V", "V", "V", "V"], "cartesian_positions_angstrom": [[-3.238, 1.537, -14.318], [-5.702, 4.152, -14.22], [-0.774, 4.13, -14.223], [-8.096, 1.512, -14.027], [-8.099, 4.118, -13.166], [-5.596, 1.512, -13.135], [-0.881, 1.502, -13.139], [-3.237, 4.199, -13.074], [-1.96, 2.901, -11.82], [-4.512, 2.904, -11.82], [-1.915, 0.24, -11.629], [-4.562, 0.243, -11.628], [-5.986, 4.156, -10.915], [-0.493, 4.156, -10.914], [-8.101, 3.562, -10.888], [-8.093, 1.456, -10.842], [-3.238, 1.607, -10.826], [-6.672, 0.413, -9.539], [-9.534, 0.421, -9.541], [-0.941, 2.094, -9.031], [-5.544, 2.092, -9.033], [-3.242, 3.415, -8.891], [-3.241, 0.365, -7.649], [-6.502, 5.073, -7.518], [-9.694, 5.071, -7.52], [-9.729, 3.102, -7.538], [-6.466, 3.104, -7.536], [-3.239, 3.568, -6.99], [-4.938, 0.696, -6.602], [-1.541, 0.696, -6.604], [-8.099, 0.513, -6.612], [-8.098, 2.497, -6.584], [-4.879, 2.675, -6.403], [-1.602, 2.674, -6.403], [-4.855, 0.044, -4.69], [-4.875, 3.299, -4.588], [-1.623, 0.044, -4.69], [-1.602, 3.299, -4.588], [-8.097, -0.025, -4.663], [-8.097, 3.209, -4.745], [-6.478, 2.62, -3.74], [-6.478, 0.64, -3.74], [-3.239, 2.62, -3.74], [-3.239, 0.64, -3.74], [0.0, 2.62, -3.74], [0.0, 0.64, -3.74], [-3.239, 0.008, -1.87], [-3.239, 3.253, -1.87], [0.0, 0.008, -1.87], [0.0, 3.253, -1.87], [-6.478, 0.008, -1.87], [-6.478, 3.253, -1.87], [-4.858, 2.62, -0.935], [-4.858, 0.64, -0.935], [-1.619, 2.62, -0.935], [-1.619, 0.64, -0.935], [-8.097, 2.62, -0.935], [-8.097, 0.64, -0.935], [-1.619, 0.008, 0.935], [-1.619, 3.253, 0.935], [-8.097, 0.008, 0.935], [-8.097, 3.253, 0.935], [-4.858, 0.008, 0.935], [-4.858, 3.253, 0.935], [-3.239, 2.62, 1.87], [-3.239, 0.64, 1.87], [0.0, 2.62, 1.87], [0.0, 0.64, 1.87], [-6.478, 2.62, 1.87], [-6.478, 0.64, 1.87], [0.0, 0.008, 3.74], [0.0, 3.253, 3.74], [-6.478, 0.008, 3.74], [-6.478, 3.253, 3.74], [-3.239, 0.008, 3.74], [-3.239, 3.253, 3.74], [-1.611, 2.65, 4.71], [-1.613, 0.663, 4.662], [-8.112, 2.624, 4.669], [-8.095, 0.638, 4.688], [-4.851, 2.618, 4.634], [-4.867, 0.643, 4.65], [-4.86, 5.195, 6.463], [-8.072, 5.178, 6.492], [-1.632, 5.303, 6.51], [-1.622, 3.274, 6.583], [-8.074, 3.186, 6.574], [-4.876, 3.217, 6.543], [-3.278, 0.744, 7.34], [-6.475, 2.463, 7.318], [-6.475, 0.527, 7.499], [-3.204, 2.719, 7.57], [-9.706, 0.103, 7.6], [-0.016, 3.347, 7.846], [-9.28, 1.388, 8.998], [-3.394, 4.918, 9.0], [-6.135, 5.112, 9.339], [-6.216, 1.939, 9.888], [-2.96, 1.475, 9.926], [-8.27, 0.184, 10.231], [-4.498, 2.746, 10.39], [-9.199, 4.101, 11.455], [-1.391, 4.683, 11.591], [-7.327, 1.564, 11.627], [-1.937, 1.456, 11.663], [-9.61, 1.985, 11.731], [-5.024, 5.097, 11.89], [-3.325, 2.938, 12.131], [-2.236, 4.232, 13.623], [-4.56, 1.906, 13.669], [-7.043, 4.315, 13.744], [-9.426, 1.656, 13.884], [-6.99, 1.72, 14.6], [-9.491, 4.246, 14.63], [-2.151, 1.592, 14.651], [-4.615, 4.479, 14.694], [-8.237, 0.355, 16.388], [-5.82, 3.119, 16.401], [-3.378, 0.435, 16.454], [-0.965, 2.895, 16.428], [-8.238, 2.974, 16.423], [-5.826, 0.521, 16.438], [-3.383, 3.041, 16.377], [-0.958, 0.272, 16.425], [-9.45, 1.63, 18.211], [-7.035, 4.348, 18.212], [-4.594, 1.788, 18.214], [-2.173, 4.266, 18.218], [-7.025, 1.73, 19.087], [-4.603, 4.379, 19.08], [-2.164, 1.666, 19.085], [-9.461, 4.26, 19.095], [-9.455, 1.675, 21.131], [-7.033, 4.333, 21.126], [-4.597, 1.733, 21.123], [-2.164, 4.298, 21.126], [-7.03, 1.721, 21.999], [-4.598, 4.342, 21.978], [-2.163, 1.688, 21.999], [-9.456, 4.29, 22.025], [-8.264, 0.417, 23.81], [-5.828, 3.056, 23.769], [-3.368, 0.385, 23.768], [-0.934, 2.957, 23.816], [-8.263, 2.98, 23.822], [-5.832, 0.408, 23.763], [-3.368, 3.032, 23.762], [-0.933, 0.395, 23.816]]}, "structure_relaxed_in_r2scan": {"lattice_angstrom": [[0.0, 5.226, 0.0], [-9.716, 0.0, 0.0], [-1.357, 0.191, 39.695]], "species": ["Si", "Si", "Si", "Si", "Zr", "Zr", "Zr", "Zr", "O", "O", "O", "O", "Zr", "Zr", "O", "Zr", "Zr", "O", "O", "Zn", "Zn", "Zn", "Zn", "Zn", "Zn", "O", "O", "O", "O", "O", "O", "Zn", "Zn", "Zn", "Zn", "O", "Zn", "O", "Zn", "O", "Zn", "O", "Zn", "O", "Zn", "O", "Zn", "O", "Zn", "O", "Zn", "O", "Zn", "O", "Zn", "O", "Zn", "O", "Zn", "O", "Zn", "O", "Zn", "O", "Zn", "O", "Zn", "O", "Zn", "O", "Zn", "O", "Zn", "O", "Zn", "O", "Zn", "O", "Zn", "O", "Zn", "O", "Zn", "Zn", "Zn", "O", "O", "O", "O", "Zn", "O", "Zn", "O", "Zn", "Zn", "Zn", "Zn", "O", "O", "O", "Zr", "Zr", "O", "Zr", "Zr", "O", "Zn", "O", "Zr", "Zr", "Zr", "Zr", "Si", "Si", "Si", "Si", "V", "V", "V", "V", "V", "V", "V", "V", "Si", "Si", "Si", "Si", "Zr", "Zr", "Zr", "Zr", "Zr", "Zr", "Zr", "Zr", "Si", "Si", "Si", "Si", "V", "V", "V", "V", "V", "V", "V", "V"], "cartesian_positions_angstrom": [[-3.239, 1.621, -14.364], [-5.697, 4.215, -14.26], [-0.777, 4.206, -14.26], [-8.096, 1.54, -14.083], [-8.096, 4.114, -13.234], [-5.593, 1.582, -13.159], [-0.884, 1.576, -13.16], [-3.239, 4.261, -13.119], [-1.962, 2.961, -11.83], [-4.514, 2.962, -11.829], [-1.932, 0.32, -11.68], [-4.547, 0.321, -11.678], [-5.985, 4.246, -10.94], [-0.492, 4.245, -10.942], [-8.096, 3.664, -10.991], [-8.098, 1.602, -10.858], [-3.238, 1.675, -10.833], [-6.639, 0.422, -9.527], [-9.555, 0.419, -9.527], [-0.85, 2.168, -9.066], [-5.624, 2.167, -9.064], [-3.238, 3.402, -8.849], [-3.238, 0.395, -7.687], [-6.506, 5.095, -7.546], [-9.689, 5.095, -7.546], [-9.73, 3.127, -7.497], [-6.464, 3.127, -7.498], [-3.239, 3.594, -6.959], [-4.927, 0.705, -6.612], [-1.55, 0.704, -6.612], [-8.097, 0.528, -6.598], [-8.097, 2.511, -6.574], [-4.873, 2.681, -6.405], [-1.605, 2.681, -6.405], [-4.851, 0.045, -4.72], [-4.875, 3.302, -4.576], [-1.626, 0.045, -4.72], [-1.602, 3.302, -4.576], [-8.097, -0.019, -4.676], [-8.097, 3.217, -4.719], [-6.478, 2.62, -3.74], [-6.478, 0.64, -3.74], [-3.239, 2.62, -3.74], [-3.239, 0.64, -3.74], [0.0, 2.62, -3.74], [0.0, 0.64, -3.74], [-3.239, 0.008, -1.87], [-3.239, 3.253, -1.87], [0.0, 0.008, -1.87], [0.0, 3.253, -1.87], [-6.478, 0.008, -1.87], [-6.478, 3.253, -1.87], [-4.858, 2.62, -0.935], [-4.858, 0.64, -0.935], [-1.619, 2.62, -0.935], [-1.619, 0.64, -0.935], [-8.097, 2.62, -0.935], [-8.097, 0.64, -0.935], [-1.619, 0.008, 0.935], [-1.619, 3.253, 0.935], [-8.097, 0.008, 0.935], [-8.097, 3.253, 0.935], [-4.858, 0.008, 0.935], [-4.858, 3.253, 0.935], [-3.239, 2.62, 1.87], [-3.239, 0.64, 1.87], [0.0, 2.62, 1.87], [0.0, 0.64, 1.87], [-6.478, 2.62, 1.87], [-6.478, 0.64, 1.87], [0.0, 0.008, 3.74], [0.0, 3.253, 3.74], [-6.478, 0.008, 3.74], [-6.478, 3.253, 3.74], [-3.239, 0.008, 3.74], [-3.239, 3.253, 3.74], [-1.613, 2.643, 4.7], [-1.612, 0.664, 4.642], [-8.107, 2.612, 4.698], [-8.092, 0.621, 4.694], [-4.857, 2.618, 4.678], [-4.869, 0.637, 4.65], [-4.889, 5.174, 6.47], [-8.042, 5.139, 6.507], [-1.635, 5.313, 6.502], [-1.652, 3.285, 6.54], [-8.05, 3.148, 6.59], [-4.934, 3.195, 6.575], [-3.292, 0.756, 7.301], [-6.505, 2.442, 7.504], [-6.467, 0.466, 7.559], [-3.218, 2.726, 7.555], [-9.706, 0.05, 7.57], [-0.057, 3.3, 7.797], [-9.272, 1.345, 8.943], [-3.45, 4.916, 8.937], [-6.151, 5.168, 9.44], [-6.341, 2.273, 9.694], [-2.992, 1.392, 9.949], [-8.143, 0.216, 10.175], [-4.515, 2.729, 10.336], [-9.149, 4.206, 11.452], [-1.316, 4.86, 11.588], [-7.288, 1.678, 11.591], [-1.869, 1.616, 11.579], [-9.506, 2.11, 11.654], [-5.063, 5.125, 11.877], [-3.305, 3.092, 12.03], [-2.227, 4.361, 13.555], [-4.548, 2.027, 13.579], [-7.043, 4.403, 13.726], [-9.396, 1.775, 13.84], [-6.962, 1.795, 14.576], [-9.495, 4.348, 14.602], [-2.135, 1.735, 14.587], [-4.6, 4.583, 14.636], [-8.226, 0.436, 16.346], [-5.805, 3.188, 16.343], [-3.368, 0.556, 16.382], [-0.954, 3.019, 16.388], [-8.234, 3.051, 16.37], [-5.807, 0.583, 16.394], [-3.375, 3.147, 16.316], [-0.954, 0.408, 16.366], [-9.444, 1.724, 18.15], [-7.028, 4.413, 18.151], [-4.586, 1.874, 18.149], [-2.169, 4.386, 18.144], [-7.018, 1.8, 19.044], [-4.595, 4.463, 19.031], [-2.16, 1.776, 19.039], [-9.456, 4.352, 19.053], [-9.452, 1.753, 21.064], [-7.024, 4.406, 21.065], [-4.595, 1.824, 21.061], [-2.164, 4.395, 21.063], [-7.029, 1.793, 21.942], [-4.594, 4.433, 21.923], [-2.16, 1.782, 21.939], [-9.452, 4.361, 21.958], [-8.256, 0.474, 23.732], [-5.826, 3.14, 23.703], [-3.364, 0.486, 23.711], [-0.93, 3.035, 23.746], [-8.26, 3.044, 23.75], [-5.824, 0.492, 23.708], [-3.362, 3.132, 23.701], [-0.933, 0.465, 23.734]]}}], "notes_on_the_results": {"notes": ["in cell 1 one or more of the contact's atoms have at least four O neighbours, as in their oxide, which the mixed layer's thickness can miss; the barrier is that of this reacted interface", "in cell 1 the two interfaces together hold much more O than the semiconductor's formula gives, as the search could add and remove atoms; a real contact with less O to draw on could have another barrier", "at electron barriers under 0.37 eV the Fermi level is inside r²SCAN's own conduction band, whose electrons may hold the barrier up", "in its cell the two crystals have mixed, so the interface isn't abrupt: the barrier there is that of the mixed layer found, and not of the contact's own crystal and face, and the interface energy includes the heat of that reaction, as far as this thin cell and short search let it go", "the search could add or remove atoms at the chemical potentials given, as if from a reservoir, and the interface energy includes what that gained; had the two crystals been their only source, with pure elements left over, the same cells would give 1.18 J/m², or less if those elements reacted in turn"]}, "run_times": ["structure search with the learned potential PET-MAD (148 atoms): 595 s on 16 vCPUs (Intel Xeon).", "r²SCAN relaxation in our DFT code (148 atoms): 1,414 s on 16 vCPUs (Intel Xeon).", "r²SCAN single point in our DFT code (148 atoms): 1,106 s on 16 vCPUs (Intel Xeon)."]}